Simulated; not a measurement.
{"formula": "CaAl2", "space_group": "P6_3/mmc", "property": "optical response and colour of a metal", "method": {"name": "r²SCAN", "program": "dft", "known_error": "In our tests on 21 metals, its reflectance near 633 nm missed the measured one by 4 percentage points in the median, but by 19 to 28 in copper, TiN and AuAl₂, and in an earlier test by 38 in VN."}, "notes": ["The spectrum is that of independent particles, without local fields or spin–orbit coupling. The free electrons' damping isn't calculated, but taken as 0.1 eV. The transitions between bands are smeared by 0.1 eV, and their lifetimes, which would smooth peaks and dips, are left out.", "A reflectance is a flat surface's at normal incidence, and the colour is that of its mirror reflection in daylight. They and ε are means over polarisations. The film is free-standing and has that mean ε, and the sunlight is AM1.5G. The sphere is far smaller than the wavelength, and a value for a range is a mean over photon energy. The dip is the lowest clear local minimum from 390 to 750 nm, and its place is only rough.", "The lowest plasmon is taken as the first energy at which ε₁ rises through zero with an ε₂ under 2, or under 5 if that zero is sharp. The strongest peak of energy loss can lie far higher. Over 8 eV ε₁ often grazes zero, so the plasmon can be many eV wide, and another zero could have counted. Its energy hasn't been tested against measurement."], "values": {"unscreened_plasma_energy_of_free_electrons_eV": 2.53, "least_unscreened_plasma_energy_over_polarisations_eV": 1.84, "polarisation_of_plasmon_and_onset": "across c", "lowest_plasmon_eV": 12.82, "interband_onset_eV": null, "reflectance_percent": {"450 nm": 57, "550 nm": 59, "633 nm": 66, "650 nm": 67}, "permittivity_at_633_nm": {"ε1": -7.2, "ε2": 33}, "dip_in_reflectance": {"wavelength_nm": 440, "reflectance_percent": 57}, "interband_ε2": {"0.5 eV": 5.2, "0.75 eV": 1.2, "1 eV": 5.5, "1.25 eV": 17, "1.5 eV": 56, "2 eV": 30, "3 eV": 19, "5 eV": 3.4}, "plasmonic_quality_−ε1/ε2_at_633_nm": 0.22, "colour_CIELAB": {"L*": 82, "a*": 3, "b*": 3, "C*": 4}, "sunlight_absorbed_by_an_opaque_piece_percent": 42, "daylight_through_a_10_nm_film_percent": 17, "width_of_hyperbolic_range_eV": 0.11, "absorption_of_a_small_sphere_in_water_um2_per_um3": {"400 to 700 nm": 12, "700 to 1350 nm": 1.6}, "mean_interband_ε2_from_800_to_2500_nm": 15}, "structure": {"cell": {"a": 4.617, "c": 7.351}, "sites": [["Ca", "2b", 0, 0, 0.25], ["Al", "4f", "1/3", "2/3", 0.043]], "relaxed_in": "r²SCAN", "starting_structure": "a calculated one from the Alexandria database"}, "ground_state": {"method": "r²SCAN", "program": "dft", "energy_above_hull_meV_per_atom": 36, "magnetic_order": "none"}, "notes_on_the_results": {"notes": ["The free electrons' plasma energy is 2.53 eV (2.8 across c and 1.8 along c). The plasmon is given for light polarised across c, where the crystal conducts best. That polarisation's ε₁ first rises through zero at 0.59 eV, but with an ε₂ of 5.5 that is too damped to count as a plasmon. The lowest zero that is sharp, or has little loss, is the plasmon at 12.82 eV.", "Up to 8 eV, the mean ε₂ of the transitions between bands has a local peak of 57 at 1.6 eV. For light polarised across c, the ε₂ of the transitions between bands is already over 1 at 0.3 eV, the lowest energy that is looked at, so no onset is given. But it falls under 1 higher up. Counting only energies below 5 eV, it stays there longest from 0.66 eV, and that stretch ends at 0.85 eV. A clear window, in which it stays under 1 just above the plasmon, is looked for only where the plasmon lies under 5 eV.", "At 633 nm, by axis, ε is −1.0 + 35i across c and −19 + 28i along c. Depending on the polarisation, it reflects 63% across c and 73% along c, a contrast of 10 points.", "Between 0.5 and 5 eV, a small sphere of it in water absorbs with its most prominent peak at 0.58 eV, where its cross-section for each volume is 6.3 μm² per μm³ and ε is −1.5 + 6.1i for the polarisation that absorbs most. By 5 eV that cross-section has risen further, to 133. The sphere's plasmon needs ε₁ near −3.5 and a small ε₂.", "From 0.38 eV to 0.49 eV the crystal is hyperbolic: ε₁ is negative for one polarisation and positive for another, and in both larger in size than ε₂. The loss matters least at 0.40 eV, where ε is −26 + 22i across c and 13 + 11i along c. Its lower end is set by the positive ε₁, and just beyond it ε is 11 + 12i along c. Its upper end is set by the negative ε₁, and just beyond it ε is −11 + 11i across c.", "The remaining notes are on the crystal's structure and ground state.", "The crystal lies 36 meV per atom above another structure of this formula, a measured one (COD 1010450) in space group Fd-3m."]}, "run_times": {"this_property": ["r²SCAN single point with independent-particle optics (6 atoms, 600 k-points, 66 bands, k·p interpolation between the k-points): 35 s on 4 vCPUs (Intel Xeon)."]}}